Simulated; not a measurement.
{"formula": "Ba3Sr2CaTe6", "space_group": "C2/m", "property": "phonon spectrum", "method": {"name": "harmonic phonons by finite displacements in r²SCAN+rVV10", "program": "The DFT code for the forces and phonopy 4.13 for the interpolation, with our own scripts for the force constants and sums", "known_error": "In our tests of r²SCAN on insulators without moments, the highest optical frequency at Γ, without any longitudinal shift, was typically 1.3% from the measured one (91 crystals) and the entropy at 298 K 1.2% (62), with nine in ten within about 6 and 4%, but one soft polar mode was 30% too low."}, "notes": ["The force constants are from frozen waves at 6 distinct wavevectors, on a superlattice that is at least 9 Å across.", "The LO–TO splitting is from Born charges and ε∞ found by perturbation theory with r²SCAN.", "The optical frequencies at Γ are without the shift of the longitudinal modes.", "On a superlattice under 10 Å across the displacements may be off by 5% or more, since it has few of the long waves on which they rest.", "The sums over the modes are given whether or not the crystal survives to each temperature, and leave out anharmonicity and thermal expansion.", "An instability between the calculated wavevectors could be missed, as could a weak one to a uniform strain.", "The Debye temperature is that of a Debye spectrum with the same mean frequency, and can lie far from the usual one, which rests on the sound waves.", "The dispersion's lines are in the reciprocal axes of the conventional cell, and run from Γ up to the wave that doubles the primitive cell. A point with * is interpolated, which is least sure for the lowest branches, and can make a real mode imaginary. At ζ = 0 the longitudinal modes have their shift for that direction. On a superlattice under 10 Å across, a low mode with * can be off by half or more, as one was in our test of HfVGe.", "Wavevectors q are in the reciprocal axes of the conventional cell.", "The values leave out spin–orbit coupling.", "The remaining notes are on the crystal's structure and ground state.", "The gap in r²SCAN+rVV10 is typically 20 to 30% too narrow, by our tests.", "With spin–orbit coupling a gap in r²SCAN+rVV10 is usually too narrow, so it needn't be nearer the real one than the gap without."], "structure": {"cell": {"a": 20.933, "b": 4.799, "c": 9.611, "beta": 103.37}, "sites": [["Ba", "2a", 0, 0, 0], ["Ba", "4i", 0.3326, 0, 0.6656], ["Sr", "4i", 0.3344, 0, 0.1681], ["Ca", "2c", 0, 0, 0.5], ["Te", "4i", 0.1603, 0, 0.5886], ["Te", "4i", 0.1697, 0, 0.0762], ["Te", "4i", 0.4979, 0, 0.266]], "relaxed_in": "r²SCAN+rVV10", "starting_structure": "a calculated one from the Alexandria database"}, "values": {"has_imaginary_modes": false, "highest_frequency_cm-1": 178, "optical_frequencies_at_gamma_cm-1": [40, 40, 42, 42, 57, 60, 77, 81, 83, 84, 85, 86, 89, 90, 96, 97, 97, 99, 101, 102, 107, 107, 112, 113, 118, 119, 119, 120, 127, 129, 134, 154, 163], "highest_longitudinal_frequency_at_gamma_cm-1": 178, "frequencies_at_zone_boundary_cm-1": {"q = (1, 0, 0)": [25, 25, 26, 26, 46, 46, 56, 59, 65, 65, 70, 77, 81, 84, 85, 86, 88, 89, 90, 96, 98, 103, 105, 107, 112, 118, 118, 118, 120, 124, 129, 132, 137, 141, 163, 168], "q = (0, 0, 1/2)": [31, 33, 42, 46, 55, 56, 59, 59, 59, 66, 67, 69, 70, 74, 80, 87, 90, 90, 92, 98, 100, 103, 103, 108, 113, 117, 117, 117, 118, 122, 129, 132, 138, 151, 154, 176], "q = (1, 0, 1/2)": [44, 45, 51, 52, 52, 53, 58, 60, 64, 64, 66, 67, 68, 71, 78, 79, 82, 86, 90, 93, 103, 103, 103, 103, 116, 117, 117, 119, 120, 123, 129, 132, 140, 146, 166, 178], "q = (1/2, 1/2, 0)": [46, 46, 54, 55, 56, 59, 66, 66, 70, 76, 77, 80, 84, 86, 86, 87, 89, 90, 92, 96, 100, 101, 105, 107, 110, 114, 118, 120, 122, 123, 123, 126, 130, 133, 153, 158], "q = (1/2, 1/2, 1/2)": [49, 51, 55, 60, 63, 65, 66, 67, 68, 74, 77, 79, 80, 83, 86, 87, 88, 92, 93, 101, 101, 103, 107, 111, 111, 113, 117, 118, 119, 120, 124, 127, 129, 130, 150, 153]}, "dispersion_cm-1": {"(ζ, 0, 0)": {"ζ = 0": [0, 0, 0, 40, 40, 42, 42, 57, 60, 77, 81, 84, 85, 85, 86, 89, 90, 96, 97, 99, 99, 101, 103, 107, 107, 112, 114, 118, 119, 120, 126, 129, 134, 141, 162, 174], "ζ = 1/2*": [13, 14, 33, 34, 34, 45, 45, 52, 69, 73, 77, 81, 83, 85, 86, 87, 89, 90, 91, 98, 99, 99, 105, 108, 113, 115, 116, 119, 120, 121, 129, 132, 132, 141, 163, 172], "ζ = 1": [25, 25, 26, 26, 46, 46, 56, 59, 65, 65, 70, 77, 81, 84, 85, 86, 88, 89, 90, 96, 98, 103, 105, 107, 112, 118, 118, 118, 120, 124, 129, 132, 137, 141, 163, 168]}, "(0, ζ, 0)": {"ζ = 0": [0, 0, 0, 40, 40, 42, 42, 57, 60, 77, 83, 83, 84, 86, 86, 89, 90, 96, 97, 97, 99, 101, 102, 107, 107, 112, 113, 119, 119, 120, 124, 127, 134, 154, 163, 167], "ζ = 1/2*": [48, 49, 51, 54, 56, 60, 62, 68, 70, 73, 76, 77, 86, 87, 88, 89, 90, 92, 94, 98, 98, 99, 102, 106, 110, 117, 117, 121, 122, 123, 123, 128, 130, 131, 153, 158], "ζ = 1": [25, 25, 26, 26, 46, 46, 56, 59, 65, 65, 70, 77, 81, 84, 85, 86, 88, 89, 90, 96, 98, 103, 105, 107, 112, 118, 118, 118, 120, 124, 129, 132, 137, 141, 163, 168]}, "(0, 0, ζ)": {"ζ = 0": [0, 0, 0, 40, 40, 42, 42, 57, 60, 77, 81, 84, 85, 85, 86, 89, 90, 96, 97, 97, 99, 101, 103, 107, 108, 112, 115, 118, 119, 120, 125, 129, 134, 146, 154, 177], "ζ = 1/4*": [16, 23, 31, 45, 46, 47, 50, 52, 66, 68, 72, 76, 80, 82, 87, 88, 92, 94, 95, 98, 99, 100, 102, 107, 111, 116, 116, 118, 118, 120, 128, 129, 136, 148, 154, 176], "ζ = 1/2": [31, 33, 42, 46, 55, 56, 59, 59, 59, 66, 67, 69, 70, 74, 80, 87, 90, 90, 92, 98, 100, 103, 103, 108, 113, 117, 117, 117, 118, 122, 129, 132, 138, 151, 154, 176]}}, "density_of_states": {"bin_width_cm-1": 10, "percent_of_modes": [0, 0, 1, 2, 6, 9, 9, 9, 11, 11, 11, 10, 11, 4, 2, 4, 1, 0]}, "mean_frequency_cm-1": 93, "mean_frequency_by_element_cm-1": {"Ba": 84, "Sr": 106, "Ca": 138, "Te": 86}, "debye_temperature_of_the_mean_frequency_K": 179, "widest_gap_cm-1": 0, "zero_point_energy_meV_per_atom": 17.4, "vibrational_free_energy_meV_per_atom": {"50 K": 16, "100 K": 8, "200 K": -23, "298 K": -66, "600 K": -242, "1000 K": -536}, "vibrational_entropy_J_per_K_mol_atoms": {"50 K": 8.6, "100 K": 21.2, "200 K": 37.0, "298 K": 46.7, "600 K": 64.0, "1000 K": 76.7}, "isochoric_heat_capacity_J_per_K_mol_atoms": {"50 K": 14.3, "100 K": 21.3, "200 K": 23.9, "298 K": 24.5, "600 K": 24.8, "1000 K": 24.9}, "isochoric_specific_heat_at_298_K_J_per_g_K": 0.211, "mean_on_site_force_constant_N_per_m": {"Ba": 64, "Sr": 63, "Ca": 47, "Te": 62}, "rms_displacement_along_one_axis_at_298_K_Å": {"Ba": 0.11, "Sr": 0.11, "Ca": 0.119, "Te": 0.108}, "rms_displacement_along_one_axis_at_0_K_Å": {"Ba": 0.041, "Sr": 0.045, "Ca": 0.058, "Te": 0.042}, "rms_displacement_by_axis_at_298_K_Å": {"Ba": {"a": 0.111, "b": 0.108, "c": 0.111}, "Sr": {"a": 0.11, "b": 0.109, "c": 0.108}, "Ca": {"a": 0.117, "b": 0.122, "c": 0.119}, "Te": {"a": 0.109, "b": 0.108, "c": 0.108}}}, "ground_state": {"method": "r²SCAN+rVV10", "program": "dft", "energy_above_hull_meV_per_atom": 17, "magnetic_order": "none"}, "notes_on_the_results": {"notes": ["The zone's boundary is listed only where a wave doubles the cell. The softest mode there has 52% of its kinetic energy on Te, 30% on Ba and 18% on Sr, and moves the atoms mostly along b.", "The spectrum has no gap wider than 6 cm⁻¹."]}, "run_times": {"this_property": ["r²SCAN+rVV10 single point, 109 runs: from 15 s (12 atoms, 80 k-points) to 51 s (24 atoms, 40 k-points) on 16 vCPUs (AMD EPYC), summing to 61 min.", "r²SCAN DFPT permittivity and Born charges with their ground state (12 atoms, 36 k-points, further k-points of its own for the field's response): 78 s on 16 vCPUs (AMD EPYC).", "phonopy, phonon spectrum and thermal properties from given force constants (12 atoms): 6 s on 4 vCPUs (Intel Xeon).", "phonopy, phonon density of states from given force constants (12 atoms): 3 s on 4 vCPUs (Intel Xeon).", "phonopy, phonon dispersion from given force constants (12 atoms): 1 s on 4 vCPUs (Intel Xeon).", "Together these used 17 vCPU-hours."]}}